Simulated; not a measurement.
{"formula": "Pd3Ag2Au3", "space_group": "Immm", "property": "optical response and colour of a metal", "method": {"name": "r²SCAN", "program": "dft", "known_error": "In our tests on 21 metals, its reflectance near 633 nm missed the measured one by 4 percentage points in the median, but by 19 to 28 in copper, TiN and AuAl₂, and in an earlier test by 38 in VN."}, "notes": ["The spectrum is that of independent particles, without local fields or spin–orbit coupling. The free electrons' damping isn't calculated, but taken as 0.1 eV. The transitions between bands are smeared by 0.1 eV, and their lifetimes, which would smooth peaks and dips, are left out.", "A reflectance is a flat surface's at normal incidence, and the colour is that of its mirror reflection in daylight. They and ε are means over polarisations. The film is free-standing and has that mean ε, and the sunlight is AM1.5G. The sphere is far smaller than the wavelength, and a value for a range is a mean over photon energy.", "r²SCAN puts the filled d bands of Ag and Au too high, so any transitions from them begin too low, in a true metal by some tenths of an eV.", "The lowest plasmon is taken as the first energy at which ε₁ rises through zero with an ε₂ under 2, or under 5 if that zero is sharp."], "structure": {"cell": {"a": 3.954, "b": 4.076, "c": 16.272}, "sites": [["Pd", "2a", 0, 0, 0], ["Pd", "4j", 0.5, 0, 0.3759], ["Ag", "4i", 0, 0, 0.2505], ["Au", "2c", 0.5, 0.5, 0], ["Au", "4j", 0.5, 0, 0.1244]], "relaxed_in": "r²SCAN", "starting_structure": "a calculated one from the Open Quantum Materials Database"}, "values": {"unscreened_plasma_energy_of_free_electrons_eV": 5.26, "least_unscreened_plasma_energy_over_polarisations_eV": 4.89, "polarisation_of_plasmon_and_onset": "along a", "lowest_plasmon_eV": null, "interband_onset_eV": null, "reflectance_percent": {"450 nm": 52, "550 nm": 56, "633 nm": 60, "650 nm": 61}, "permittivity_at_633_nm": {"ε1": -6.8, "ε2": 15}, "interband_ε2": {"0.5 eV": 45, "0.75 eV": 46, "1 eV": 37, "1.25 eV": 24, "1.5 eV": 20, "2 eV": 15, "3 eV": 11, "5 eV": 4.7}, "plasmonic_quality_−ε1/ε2_at_633_nm": 0.45, "colour_CIELAB": {"L*": 80, "a*": 2, "b*": 4, "C*": 4}, "sunlight_absorbed_by_an_opaque_piece_percent": 35, "daylight_through_a_10_nm_film_percent": 30, "width_of_hyperbolic_range_eV": 0.0, "absorption_of_a_small_sphere_in_water_um2_per_um3": {"400 to 700 nm": 21, "700 to 1350 nm": 5.1}, "mean_interband_ε2_from_800_to_2500_nm": 34}, "ground_state": {"method": "r²SCAN", "program": "dft", "energy_above_hull_meV_per_atom": 0, "magnetic_order": "none"}, "notes_on_the_results": {"notes": ["The free electrons' plasma energy is 5.26 eV (5.9 along a, 4.9 along b and 4.9 along c). The plasmon is given for light polarised along a, where the crystal conducts best. That polarisation's ε₁ first rises through zero at 6.03 eV, but with an ε₂ of 3.7 that is too damped to count as a plasmon. With such a loss a zero counts only if its width is under a fifth of its energy, and this one's width is more than that energy. That polarisation has no plasmon up to 24 eV.", "For light polarised along a, the ε₂ of the transitions between bands is already over 1 at 0.3 eV, the lowest energy that is looked at, so no onset is given.", "At 633 nm, depending on the polarisation, it reflects 60% along a, 61% along b and 58% along c, a contrast of 3 points.", "The absorption of a small sphere of it in water has no strong, clear peak between 0.5 and 5 eV, but rises to 90 μm² per μm³ by 5 eV. The sphere's plasmon needs ε₁ near −3.5 and a small ε₂.", "From 6.04 eV to 6.81 eV, ε₁ is negative for one polarisation and positive for another. But to count as hyperbolic it has to be larger in size than ε₂ in both, and no such range is 0.05 eV wide. Within that stretch it comes nearest at 6.44 eV, where ε is 0.24 + 3.5i along a, −0.09 + 3.9i along b and −0.13 + 3.8i along c."]}, "run_times": {"this_property": ["r²SCAN single point with independent-particle optics (8 atoms, 512 k-points, 131 bands, k·p interpolation between the k-points): 3.0 min on 4 vCPUs (AMD EPYC)."]}}